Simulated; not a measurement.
{"material": "amorphous Ga₀.₉Sr₀.₁O₁.₄₅ on 4H-SiC", "family": "amorphous insulators on GaN and silicon carbide", "design": {"channel": "4H-SiC", "host": "Ga", "guest": "Sr", "share": 0.1, "nitrogen": 0}, "what": "one periodic stack of amorphous Ga₀.₉Sr₀.₁O₁.₄₅ and 4H-SiC(0001), with two interfaces", "formula": "Ga42Sr5C120H24O80Si120", "method": "Quenched from the melt with the learned potential PET-MAD, and partly relaxed in r²SCAN with the channel's inner planes held. The barriers use this stack's line-up, HSE06 edges for the channel, and dielectric-dependent PBE0 edges for the vibrating glass. The channel is two mirrored halves, whose backs are capped with hydrogen and face each other across a gap.", "check_against_measurements": {"summary": "Barriers for holes were compared with 18 photoemission values from three groups, mostly of simple oxides on GaN. A change of insulator within one group's values was 0.63 eV off, against 1.03 eV for predicting no change, but among the metal oxides alone it was hardly better than predicting no change. Barriers for electrons failed the same check (1.6 eV off, no better than no change), and oxynitrides, the interface's own dipole and the other properties are unchecked.", "properties": {"barrier for holes": {"bar": "missed, with an error in a change of 0.63 eV, where 0.5 was allowed and predicting no change gives 1.03", "least_change_taken_as_resolved": "0.65 eV"}}, "failed": {"barrier for electrons": "an error in a change of 1.63 eV, against a bar of 0.50 and 1.60 for predicting no change"}}, "known_limit": "Against 12 measured cases on GaN and SiC, ten of this method's conduction edges were within about 0.8 eV, as often high as low. MgO's was about 3 eV too low, and that of an oxide of Al and Ti 1.5 eV too high. So a change in the barrier for electrons between insulators was no better than predicting none.", "caveats": ["By our own rule, a cell is partly crystallised if its cations' strongest Bragg peak is over half a perfect crystal's. Glassy ones have 0.15 to 0.4 of it, and some lie between.", "The hybrid's gaps of these glasses can miss those of real films by about 2 eV either way. Silica's is 9.9 eV against a measured 8.9 (Afanas'ev and Stesmans, 2000), and MgO's barriers on GaN are 2.3 eV for holes and 0.1 for electrons, against a measured 1.2 and 2.8 (Supardan and colleagues, 2019)."], "quench_ps": 13.8, "partly_crystallised": false, "strongest_bragg_peak_of_the_cations": 0.214, "barriers_ev": {"electrons": -0.831, "holes": 2.579}, "r2scan_gap_at_one_k_point_ev": 1.472, "largest_force_left_ev_angstrom": 0.346, "structure_from_learned_potential": {"lattice_angstrom": [[9.228, 5.328, 0.0], [-9.228, 5.328, 0.0], [0.0, 0.0, 46.276]], "sites_fractional": [["Si", 0.9989, 0.5061, 0.5916], ["Si", 0.1682, 0.8397, 0.5924], ["Si", 0.9994, 0.0026, 0.5924], ["Si", 0.1635, 0.3355, 0.5914], ["Si", 0.3296, 0.6683, 0.5937], ["Si", 0.3323, 0.1689, 0.5929], ["Si", 0.4956, 0.5026, 0.5917], ["Si", 0.6634, 0.8363, 0.5928], ["Si", 0.4995, 0.006, 0.5932], ["Si", 0.6691, 0.3425, 0.5931], ["Si", 0.8314, 0.6756, 0.5896], ["Si", 0.831, 0.1699, 0.5922], ["C", 0.1659, 0.6712, 0.5788], ["C", 0.3347, 0.0053, 0.5788], ["C", 0.1671, 0.1701, 0.5788], ["C", 0.3295, 0.5023, 0.5784], ["C", 0.4969, 0.8374, 0.5797], ["C", 0.5, 0.3359, 0.5794], ["C", 0.6612, 0.6696, 0.5778], ["C", 0.8318, 0.0034, 0.5791], ["C", 0.666, 0.1726, 0.5795], ["C", 0.8318, 0.5055, 0.5784], ["C", 0.0015, 0.8385, 0.5778], ["C", 0.9979, 0.3361, 0.5786], ["Si", 0.1668, 0.6676, 0.5381], ["Si", 0.3337, 0.0009, 0.538], ["Si", 0.1669, 0.1672, 0.538], ["Si", 0.3326, 0.5006, 0.5378], ["Si", 0.4991, 0.8339, 0.5385], ["Si", 0.5001, 0.3334, 0.5381], ["Si", 0.6652, 0.6672, 0.5375], ["Si", 0.833, 0.0005, 0.5382], ["Si", 0.6662, 0.1676, 0.5381], ["Si", 0.8328, 0.5005, 0.5376], ["Si", 0.0007, 0.8344, 0.5375], ["Si", 0.9998, 0.3336, 0.5378], ["C", 0.1667, 0.5, 0.5243], ["C", 0.3333, 0.8333, 0.5243], ["C", 0.1667, 1.0, 0.5243], ["C", 0.3333, 0.3333, 0.5243], ["C", 0.5, 0.6667, 0.5243], ["C", 0.5, 0.1667, 0.5243], ["C", 0.6667, 0.5, 0.5243], ["C", 0.8333, 0.8333, 0.5243], ["C", 0.6667, 1.0, 0.5243], ["C", 0.8333, 0.3333, 0.5243], ["C", 0.0, 0.6667, 0.5243], ["C", 0.0, 0.1667, 0.5243], ["Si", 0.1667, 0.5, 0.4834], ["Si", 0.3333, 0.8333, 0.4834], ["Si", 0.1667, 1.0, 0.4834], ["Si", 0.3333, 0.3333, 0.4834], ["Si", 0.5, 0.6667, 0.4834], ["Si", 0.5, 0.1667, 0.4834], ["Si", 0.6667, 0.5, 0.4834], ["Si", 0.8333, 0.8333, 0.4834], ["Si", 0.6667, 1.0, 0.4834], ["Si", 0.8333, 0.3333, 0.4834], ["Si", 0.0, 0.6667, 0.4834], ["Si", 0.0, 0.1667, 0.4834], ["C", 0.1667, 0.6667, 0.4697], ["C", 0.3333, 0.0, 0.4697], ["C", 0.1667, 0.1667, 0.4697], ["C", 0.3333, 0.5, 0.4697], ["C", 0.5, 0.8333, 0.4697], ["C", 0.5, 0.3333, 0.4697], ["C", 0.6667, 0.6667, 0.4697], ["C", 0.8333, 0.0, 0.4697], ["C", 0.6667, 0.1667, 0.4697], ["C", 0.8333, 0.5, 0.4697], ["C", 0.0, 0.8333, 0.4697], ["C", 0.0, 0.3333, 0.4697], ["Si", 0.1667, 0.6667, 0.429], ["Si", 0.3333, 0.0, 0.429], ["Si", 0.1667, 0.1667, 0.429], ["Si", 0.3333, 0.5, 0.429], ["Si", 0.5, 0.8333, 0.429], ["Si", 0.5, 0.3333, 0.429], ["Si", 0.6667, 0.6667, 0.429], ["Si", 0.8333, 0.0, 0.429], ["Si", 0.6667, 0.1667, 0.429], ["Si", 0.8333, 0.5, 0.429], ["Si", 0.0, 0.8333, 0.429], ["Si", 0.0, 0.3333, 0.429], ["C", 1.0, 0.5, 0.4155], ["C", 0.1667, 0.8333, 0.4155], ["C", 0.0, 0.0, 0.4155], ["C", 0.1667, 0.3333, 0.4155], ["C", 0.3333, 0.6667, 0.4155], ["C", 0.3333, 0.1667, 0.4155], ["C", 0.5, 0.5, 0.4155], ["C", 0.6667, 0.8333, 0.4155], ["C", 0.5, 1.0, 0.4155], ["C", 0.6667, 0.3333, 0.4155], ["C", 0.8333, 0.6667, 0.4155], ["C", 0.8333, 0.1667, 0.4155], ["Si", 1.0, 0.5, 0.3746], ["Si", 0.1667, 0.8333, 0.3746], ["Si", 0.0, 0.0, 0.3746], ["Si", 0.1667, 0.3333, 0.3746], ["Si", 0.3333, 0.6667, 0.3746], ["Si", 0.3333, 0.1667, 0.3746], ["Si", 0.5, 0.5, 0.3746], ["Si", 0.6667, 0.8333, 0.3746], ["Si", 0.5, 1.0, 0.3746], ["Si", 0.6667, 0.3333, 0.3746], ["Si", 0.8333, 0.6667, 0.3746], ["Si", 0.8333, 0.1667, 0.3746], ["C", 0.1667, 0.6667, 0.3609], ["C", 0.3333, 0.0, 0.3609], ["C", 0.1667, 0.1667, 0.3609], ["C", 0.3333, 0.5, 0.3609], ["C", 0.5, 0.8333, 0.3609], ["C", 0.5, 0.3333, 0.3609], ["C", 0.6667, 0.6667, 0.3609], ["C", 0.8333, 0.0, 0.3609], ["C", 0.6667, 0.1667, 0.3609], ["C", 0.8333, 0.5, 0.3609], ["C", 0.0, 0.8333, 0.3609], ["C", 0.0, 0.3333, 0.3609], ["H", 0.1667, 0.6667, 0.3378], ["H", 0.3333, 0.0, 0.3378], ["H", 0.1667, 0.1667, 0.3378], ["H", 0.3333, 0.5, 0.3378], ["H", 0.5, 0.8333, 0.3378], ["H", 0.5, 0.3333, 0.3378], ["H", 0.6667, 0.6667, 0.3378], ["H", 0.8333, 0.0, 0.3378], ["H", 0.6667, 0.1667, 0.3378], ["H", 0.8333, 0.5, 0.3378], ["H", 0.0, 0.8333, 0.3378], ["H", 0.0, 0.3333, 0.3378], ["Si", 0.997, 0.497, 0.0002], ["Si", 0.1666, 0.8313, 0.0003], ["Si", 0.0027, 0.9992, 0.001], ["Si", 0.1676, 0.3367, 0.0017], ["Si", 0.3319, 0.6667, 0.9999], ["Si", 0.3341, 0.1705, 0.9992], ["Si", 0.5018, 0.5012, 0.0005], ["Si", 0.6697, 0.8309, 1.0], ["Si", 0.5052, 1.0, 0.9982], ["Si", 0.6656, 0.3304, 0.9998], ["Si", 0.8359, 0.6667, 0.9997], ["Si", 0.8398, 0.1619, 0.9981], ["C", 0.1653, 0.6652, 0.0141], ["C", 0.3371, 0.0018, 0.0114], ["C", 0.1688, 0.1677, 0.0138], ["C", 0.3361, 0.5028, 0.0142], ["C", 0.5023, 0.8341, 0.0126], ["C", 0.5002, 0.3328, 0.0137], ["C", 0.669, 0.6661, 0.0136], ["C", 0.8349, 0.9969, 0.0139], ["C", 0.6704, 0.1645, 0.0122], ["C", 0.8308, 0.4977, 0.0134], ["C", 0.0022, 0.8328, 0.0141], ["C", 0.9982, 0.3314, 0.0138], ["Si", 0.1662, 0.6662, 0.0545], ["Si", 0.3345, 0.0006, 0.0537], ["Si", 0.1674, 0.1668, 0.0545], ["Si", 0.3339, 0.5008, 0.0546], ["Si", 0.5005, 0.834, 0.054], ["Si", 0.4999, 0.3332, 0.0543], ["Si", 0.6672, 0.6667, 0.0544], ["Si", 0.8335, 0.9996, 0.0544], ["Si", 0.6676, 0.166, 0.0537], ["Si", 0.8326, 0.4995, 0.0542], ["Si", 0.0001, 0.8329, 0.0546], ["Si", 0.999, 0.3327, 0.0543], ["C", 0.1667, 0.5, 0.0679], ["C", 0.3333, 0.8333, 0.0679], ["C", 0.1667, 1.0, 0.0679], ["C", 0.3333, 0.3333, 0.0679], ["C", 0.5, 0.6667, 0.0679], ["C", 0.5, 0.1667, 0.0679], ["C", 0.6667, 0.5, 0.0679], ["C", 0.8333, 0.8333, 0.0679], ["C", 0.6667, 1.0, 0.0679], ["C", 0.8333, 0.3333, 0.0679], ["C", 0.0, 0.6667, 0.0679], ["C", 0.0, 0.1667, 0.0679], ["Si", 0.1667, 0.5, 0.1088], ["Si", 0.3333, 0.8333, 0.1088], ["Si", 0.1667, 1.0, 0.1088], ["Si", 0.3333, 0.3333, 0.1088], ["Si", 0.5, 0.6667, 0.1088], ["Si", 0.5, 0.1667, 0.1088], ["Si", 0.6667, 0.5, 0.1088], ["Si", 0.8333, 0.8333, 0.1088], ["Si", 0.6667, 1.0, 0.1088], ["Si", 0.8333, 0.3333, 0.1088], ["Si", 0.0, 0.6667, 0.1088], ["Si", 0.0, 0.1667, 0.1088], ["C", 0.1667, 0.6667, 0.1224], ["C", 0.3333, 0.0, 0.1224], ["C", 0.1667, 0.1667, 0.1224], ["C", 0.3333, 0.5, 0.1224], ["C", 0.5, 0.8333, 0.1224], ["C", 0.5, 0.3333, 0.1224], ["C", 0.6667, 0.6667, 0.1224], ["C", 0.8333, 0.0, 0.1224], ["C", 0.6667, 0.1667, 0.1224], ["C", 0.8333, 0.5, 0.1224], ["C", 0.0, 0.8333, 0.1224], ["C", 0.0, 0.3333, 0.1224], ["Si", 0.1667, 0.6667, 0.1632], ["Si", 0.3333, 0.0, 0.1632], ["Si", 0.1667, 0.1667, 0.1632], ["Si", 0.3333, 0.5, 0.1632], ["Si", 0.5, 0.8333, 0.1632], ["Si", 0.5, 0.3333, 0.1632], ["Si", 0.6667, 0.6667, 0.1632], ["Si", 0.8333, 0.0, 0.1632], ["Si", 0.6667, 0.1667, 0.1632], ["Si", 0.8333, 0.5, 0.1632], ["Si", 0.0, 0.8333, 0.1632], ["Si", 0.0, 0.3333, 0.1632], ["C", 1.0, 0.5, 0.1767], ["C", 0.1667, 0.8333, 0.1767], ["C", 0.0, 0.0, 0.1767], ["C", 0.1667, 0.3333, 0.1767], ["C", 0.3333, 0.6667, 0.1767], ["C", 0.3333, 0.1667, 0.1767], ["C", 0.5, 0.5, 0.1767], ["C", 0.6667, 0.8333, 0.1767], ["C", 0.5, 1.0, 0.1767], ["C", 0.6667, 0.3333, 0.1767], ["C", 0.8333, 0.6667, 0.1767], ["C", 0.8333, 0.1667, 0.1767], ["Si", 1.0, 0.5, 0.2176], ["Si", 0.1667, 0.8333, 0.2176], ["Si", 0.0, 0.0, 0.2176], ["Si", 0.1667, 0.3333, 0.2176], ["Si", 0.3333, 0.6667, 0.2176], ["Si", 0.3333, 0.1667, 0.2176], ["Si", 0.5, 0.5, 0.2176], ["Si", 0.6667, 0.8333, 0.2176], ["Si", 0.5, 1.0, 0.2176], ["Si", 0.6667, 0.3333, 0.2176], ["Si", 0.8333, 0.6667, 0.2176], ["Si", 0.8333, 0.1667, 0.2176], ["C", 0.1667, 0.6667, 0.2313], ["C", 0.3333, 0.0, 0.2313], ["C", 0.1667, 0.1667, 0.2313], ["C", 0.3333, 0.5, 0.2313], ["C", 0.5, 0.8333, 0.2313], ["C", 0.5, 0.3333, 0.2313], ["C", 0.6667, 0.6667, 0.2313], ["C", 0.8333, 0.0, 0.2313], ["C", 0.6667, 0.1667, 0.2313], ["C", 0.8333, 0.5, 0.2313], ["C", 0.0, 0.8333, 0.2313], ["C", 0.0, 0.3333, 0.2313], ["H", 0.1667, 0.6667, 0.2544], ["H", 0.3333, 0.0, 0.2544], ["H", 0.1667, 0.1667, 0.2544], ["H", 0.3333, 0.5, 0.2544], ["H", 0.5, 0.8333, 0.2544], ["H", 0.5, 0.3333, 0.2544], ["H", 0.6667, 0.6667, 0.2544], ["H", 0.8333, 0.0, 0.2544], ["H", 0.6667, 0.1667, 0.2544], ["H", 0.8333, 0.5, 0.2544], ["H", 0.0, 0.8333, 0.2544], ["H", 0.0, 0.3333, 0.2544], ["Ga", 0.4946, 0.1709, 0.9444], ["Ga", 0.2847, 0.3366, 0.9414], ["O", 0.7379, 0.1861, 0.784], ["O", 0.1701, 0.1448, 0.8352], ["O", 0.1402, 0.2075, 0.917], ["O", 0.5565, 0.6334, 0.7356], ["O", 0.5711, 0.1443, 0.74], ["O", 0.8432, 0.8894, 0.6785], ["O", 0.8936, 0.4328, 0.8148], ["O", 0.2759, 0.3757, 0.7453], ["Ga", 0.259, 0.0438, 0.8196], ["Ga", 0.8271, 0.7853, 0.8885], ["O", 0.0529, 0.2681, 0.7933], ["Ga", 0.6298, 0.9376, 0.939], ["O", 0.3655, 0.0636, 0.8548], ["O", 0.7533, 0.0161, 0.7275], ["Ga", 0.1282, 0.673, 0.8886], ["O", 0.3226, 0.6754, 0.9651], ["O", 0.8259, 0.6417, 0.8046], ["O", 0.5609, 0.3589, 0.8473], ["O", 0.0402, 0.1983, 0.705], ["Ga", 0.801, 0.7866, 0.8289], ["O", 0.1723, 0.5575, 0.9129], ["O", 0.5847, 0.3773, 0.783], ["O", 0.3992, 0.4798, 0.9156], ["O", 0.3505, 0.3719, 0.6833], ["O", 0.9176, 0.1956, 0.8507], ["Ga", 0.6702, 0.1895, 0.6519], ["O", 0.7576, 0.8771, 0.8633], ["O", 0.6594, 0.841, 0.6274], ["O", 0.9888, 0.4988, 0.6266], ["Ga", 0.4102, 0.6111, 0.8277], ["O", 0.272, 0.6152, 0.727], ["O", 0.1226, 0.5946, 0.7815], ["O", 0.2427, 0.8657, 0.7534], ["O", 0.8437, 0.6742, 0.9646], ["O", 0.4422, 0.7833, 0.7711], ["Ga", 0.9861, 0.6591, 0.8263], ["O", 0.1562, 0.33, 0.628], ["O", 0.1807, 0.8601, 0.6272], ["Sr", 0.4835, 0.8696, 0.7199], ["Ga", 0.7668, 0.0491, 0.8741], ["O", 0.3245, 0.7944, 0.8859], ["O", 0.598, 0.4102, 0.7154], ["O", 0.1305, 0.4709, 0.6764], ["O", 0.2893, 0.8064, 0.6797], ["Ga", 0.9972, 0.8249, 0.9439], ["O", 0.3475, 0.4961, 0.7942], ["O", 0.2292, 0.1202, 0.782], ["Ga", 0.574, 0.6305, 0.9344], ["O", 0.4878, 0.6935, 0.6816], ["O", 0.7083, 0.6266, 0.9101], ["O", 0.3316, 0.1736, 0.6293], ["Ga", 0.6619, 0.7601, 0.6608], ["O", 0.0053, 0.6455, 0.7216], ["Sr", 0.7736, 0.6081, 0.7486], ["Sr", 0.6376, 0.9477, 0.8045], ["O", 0.4986, 0.4987, 0.9653], ["Ga", 0.2316, 0.2615, 0.7133], ["Ga", 0.91, 0.3713, 0.8511], ["Ga", 0.5246, 0.528, 0.7014], ["O", 0.0106, 0.9936, 0.9657], ["O", 0.6048, 0.05, 0.8585], ["Ga", 0.1546, 0.6447, 0.9469], ["O", 0.782, 0.0534, 0.9135], ["O", 0.6844, 0.357, 0.6307], ["O", 0.3423, 0.1843, 0.9627], ["Ga", 0.3274, 0.3362, 0.6443], ["Sr", 0.7988, 0.4634, 0.9245], ["O", 0.9477, 0.9152, 0.9154], ["Ga", 0.3869, 0.5905, 0.7558], ["Ga", 0.9965, 0.3549, 0.6464], ["O", 0.8468, 0.139, 0.9634], ["O", 0.8662, 0.9525, 0.8075], ["Sr", 0.3216, 0.2873, 0.8759], ["O", 0.4802, 0.49, 0.6267], ["O", 0.8282, 0.1863, 0.6281], ["Ga", 0.0009, 0.3574, 0.7053], ["Ga", 0.3056, 0.8203, 0.7914], ["O", 0.0322, 0.6997, 0.9184], ["O", 0.5165, 0.01, 0.9603], ["Ga", 0.3254, 0.9859, 0.6542], ["Ga", 0.9848, 0.3959, 0.7847], ["Ga", 0.4046, 0.9129, 0.8555], ["O", 0.3213, 0.6582, 0.6283], ["O", 0.9073, 0.7439, 0.8557], ["Ga", 0.2382, 0.3009, 0.7821], ["O", 0.5295, 0.7658, 0.9165], ["O", 0.9893, 0.9234, 0.7365], ["Ga", 0.1758, 0.9966, 0.7493], ["O", 0.6018, 0.6454, 0.8225], ["O", 0.8463, 0.2937, 0.6771], ["Ga", 0.9857, 0.871, 0.6535], ["O", 0.302, 0.139, 0.7224], ["O", 0.9926, 0.5016, 0.9651], ["O", 0.778, 0.3249, 0.8793], ["O", 0.8244, 0.6897, 0.6242], ["Ga", 0.0, 0.1266, 0.8228], ["O", 0.3389, 0.5295, 0.8621], ["O", 0.6603, 0.5907, 0.6716], ["O", 0.0032, 0.0034, 0.6271], ["Ga", 0.149, 0.6624, 0.7445], ["Ga", 0.9634, 0.0915, 0.9348], ["Ga", 0.6364, 0.4823, 0.8168], ["Ga", 0.1028, 0.7646, 0.6913], ["Ga", 0.5797, 0.2198, 0.869], ["O", 0.6664, 0.8225, 0.9643], ["Ga", 0.9049, 0.9976, 0.7125], ["O", 0.6526, 0.3176, 0.9644], ["O", 0.4257, 0.0355, 0.7993], ["O", 0.1637, 0.3417, 0.9673], ["Ga", 0.359, 0.6234, 0.8973], ["Ga", 0.7612, 0.1711, 0.7449], ["O", 0.1561, 0.9543, 0.6776], ["Ga", 0.5646, 0.1987, 0.7805], ["O", 0.9304, 0.3522, 0.7424], ["O", 0.5055, 0.1247, 0.6778], ["O", 0.5088, 0.2195, 0.907], ["O", 0.3946, 0.7834, 0.8264], ["Ga", 0.3047, 0.6466, 0.6673], ["O", 0.5049, 0.03, 0.6291], ["O", 0.9498, 0.6842, 0.667], ["O", 0.1574, 0.822, 0.9645], ["Ga", 0.4985, 0.2179, 0.7119], ["O", 0.1595, 0.8335, 0.815], ["O", 0.0457, 0.5746, 0.8558], ["Ga", 0.7799, 0.5442, 0.6508]]}, "structure_after_r2scan": {"lattice_angstrom": [[9.228, 5.328, 0.0], [-9.228, 5.328, 0.0], [0.0, 0.0, 46.276]], "sites_fractional": [["Si", 0.9983, 0.5025, 0.5918], ["Si", 0.1679, 0.8362, 0.592], ["Si", 0.0004, 0.9998, 0.5927], ["Si", 0.1645, 0.3325, 0.5913], ["Si", 0.3305, 0.6658, 0.5927], ["Si", 0.3326, 0.1661, 0.5929], ["Si", 0.4953, 0.4993, 0.5922], ["Si", 0.6645, 0.8331, 0.5932], ["Si", 0.4992, 0.0017, 0.5925], ["Si", 0.6687, 0.3379, 0.593], ["Si", 0.8326, 0.6723, 0.5899], ["Si", 0.8311, 0.1662, 0.5918], ["C", 0.1653, 0.6679, 0.5788], ["C", 0.3343, 0.0021, 0.5787], ["C", 0.1672, 0.1674, 0.5789], ["C", 0.3303, 0.4997, 0.5783], ["C", 0.4985, 0.8346, 0.5795], ["C", 0.5004, 0.3334, 0.5796], ["C", 0.6624, 0.6665, 0.5785], ["C", 0.8325, 0.0004, 0.5794], ["C", 0.666, 0.1692, 0.5794], ["C", 0.832, 0.5025, 0.5786], ["C", 0.0013, 0.8355, 0.5778], ["C", 0.9984, 0.3337, 0.5788], ["Si", 0.1663, 0.6669, 0.538], ["Si", 0.3335, 0.0005, 0.5379], ["Si", 0.1669, 0.1666, 0.5379], ["Si", 0.3328, 0.5, 0.5378], ["Si", 0.4996, 0.8335, 0.5383], ["Si", 0.5003, 0.3331, 0.5382], ["Si", 0.6652, 0.6666, 0.5378], ["Si", 0.8332, 0.9999, 0.5382], ["Si", 0.6662, 0.1671, 0.538], ["Si", 0.8328, 0.5002, 0.5377], ["Si", 0.0006, 0.8339, 0.5375], ["Si", 0.0001, 0.3333, 0.5378], ["C", 0.1667, 0.5, 0.5243], ["C", 0.3333, 0.8333, 0.5243], ["C", 0.1667, 1.0, 0.5243], ["C", 0.3333, 0.3333, 0.5243], ["C", 0.5, 0.6667, 0.5243], ["C", 0.5, 0.1667, 0.5243], ["C", 0.6667, 0.5, 0.5243], ["C", 0.8333, 0.8333, 0.5243], ["C", 0.6667, 1.0, 0.5243], ["C", 0.8333, 0.3333, 0.5243], ["C", 0.0, 0.6667, 0.5243], ["C", 0.0, 0.1667, 0.5243], ["Si", 0.1667, 0.5, 0.4834], ["Si", 0.3333, 0.8333, 0.4834], ["Si", 0.1667, 1.0, 0.4834], ["Si", 0.3333, 0.3333, 0.4834], ["Si", 0.5, 0.6667, 0.4834], ["Si", 0.5, 0.1667, 0.4834], ["Si", 0.6667, 0.5, 0.4834], ["Si", 0.8333, 0.8333, 0.4834], ["Si", 0.6667, 1.0, 0.4834], ["Si", 0.8333, 0.3333, 0.4834], ["Si", 0.0, 0.6667, 0.4834], ["Si", 0.0, 0.1667, 0.4834], ["C", 0.1667, 0.6667, 0.4697], ["C", 0.3333, 0.0, 0.4697], ["C", 0.1667, 0.1667, 0.4697], ["C", 0.3333, 0.5, 0.4697], ["C", 0.5, 0.8333, 0.4697], ["C", 0.5, 0.3333, 0.4697], ["C", 0.6667, 0.6667, 0.4697], ["C", 0.8333, 0.0, 0.4697], ["C", 0.6667, 0.1667, 0.4697], ["C", 0.8333, 0.5, 0.4697], ["C", 0.0, 0.8333, 0.4697], ["C", 0.0, 0.3333, 0.4697], ["Si", 0.1667, 0.6667, 0.429], ["Si", 0.3333, 0.0, 0.429], ["Si", 0.1667, 0.1667, 0.429], ["Si", 0.3333, 0.5, 0.429], ["Si", 0.5, 0.8333, 0.429], ["Si", 0.5, 0.3333, 0.429], ["Si", 0.6667, 0.6667, 0.429], ["Si", 0.8333, 0.0, 0.429], ["Si", 0.6667, 0.1667, 0.429], ["Si", 0.8333, 0.5, 0.429], ["Si", 0.0, 0.8333, 0.429], ["Si", 0.0, 0.3333, 0.429], ["C", 1.0, 0.5, 0.4155], ["C", 0.1667, 0.8333, 0.4155], ["C", 0.0, 0.0, 0.4155], ["C", 0.1667, 0.3333, 0.4155], ["C", 0.3333, 0.6667, 0.4155], ["C", 0.3333, 0.1667, 0.4155], ["C", 0.5, 0.5, 0.4155], ["C", 0.6667, 0.8333, 0.4155], ["C", 0.5, 1.0, 0.4155], ["C", 0.6667, 0.3333, 0.4155], ["C", 0.8333, 0.6667, 0.4155], ["C", 0.8333, 0.1667, 0.4155], ["Si", 1.0, 0.5, 0.3746], ["Si", 0.1667, 0.8333, 0.3746], ["Si", 0.0, 0.0, 0.3746], ["Si", 0.1667, 0.3333, 0.3746], ["Si", 0.3333, 0.6667, 0.3746], ["Si", 0.3333, 0.1667, 0.3746], ["Si", 0.5, 0.5, 0.3746], ["Si", 0.6667, 0.8333, 0.3746], ["Si", 0.5, 1.0, 0.3746], ["Si", 0.6667, 0.3333, 0.3746], ["Si", 0.8333, 0.6667, 0.3746], ["Si", 0.8333, 0.1667, 0.3746], ["C", 0.1667, 0.6667, 0.3609], ["C", 0.3333, 0.0, 0.3609], ["C", 0.1667, 0.1667, 0.3609], ["C", 0.3333, 0.5, 0.3609], ["C", 0.5, 0.8333, 0.3609], ["C", 0.5, 0.3333, 0.3609], ["C", 0.6667, 0.6667, 0.3609], ["C", 0.8333, 0.0, 0.3609], ["C", 0.6667, 0.1667, 0.3609], ["C", 0.8333, 0.5, 0.3609], ["C", 0.0, 0.8333, 0.3609], ["C", 0.0, 0.3333, 0.3609], ["H", 0.1667, 0.6667, 0.3378], ["H", 0.3333, 0.0, 0.3378], ["H", 0.1667, 0.1667, 0.3378], ["H", 0.3333, 0.5, 0.3378], ["H", 0.5, 0.8333, 0.3378], ["H", 0.5, 0.3333, 0.3378], ["H", 0.6667, 0.6667, 0.3378], ["H", 0.8333, 0.0, 0.3378], ["H", 0.6667, 0.1667, 0.3378], ["H", 0.8333, 0.5, 0.3378], ["H", 0.0, 0.8333, 0.3378], ["H", 0.0, 0.3333, 0.3378], ["Si", 0.9978, 0.4968, 0.9998], ["Si", 0.1675, 0.831, 0.0005], ["Si", 0.0018, 0.0004, 0.0003], ["Si", 0.1645, 0.3332, 0.0007], ["Si", 0.3315, 0.6652, 0.9997], ["Si", 0.3341, 0.1685, 0.9995], ["Si", 0.4995, 0.4989, 0.0007], ["Si", 0.6688, 0.8291, 0.0007], ["Si", 0.5029, 0.0002, 0.9987], ["Si", 0.6649, 0.3308, 0.0006], ["Si", 0.8371, 0.667, 0.9999], ["Si", 0.8286, 0.1597, 0.9993], ["C", 0.1655, 0.6645, 0.0139], ["C", 0.3353, 0.0002, 0.0121], ["C", 0.1677, 0.1667, 0.0134], ["C", 0.3333, 0.5, 0.0138], ["C", 0.5015, 0.8332, 0.0124], ["C", 0.4992, 0.3326, 0.0139], ["C", 0.6681, 0.664, 0.0135], ["C", 0.834, 0.9969, 0.0137], ["C", 0.6655, 0.1646, 0.0137], ["C", 0.8322, 0.4982, 0.0133], ["C", 0.0024, 0.8341, 0.0137], ["C", 0.9958, 0.3293, 0.0131], ["Si", 0.1662, 0.666, 0.0544], ["Si", 0.3342, 0.0003, 0.0539], ["Si", 0.1671, 0.1666, 0.0543], ["Si", 0.3332, 0.5001, 0.0544], ["Si", 0.5002, 0.8338, 0.0539], ["Si", 0.4995, 0.3331, 0.0545], ["Si", 0.667, 0.666, 0.0544], ["Si", 0.8336, 0.9995, 0.0544], ["Si", 0.6663, 0.166, 0.0543], ["Si", 0.833, 0.4995, 0.0542], ["Si", 0.0003, 0.8334, 0.0544], ["Si", 0.9987, 0.3324, 0.054], ["C", 0.1667, 0.5, 0.0679], ["C", 0.3333, 0.8333, 0.0679], ["C", 0.1667, 1.0, 0.0679], ["C", 0.3333, 0.3333, 0.0679], ["C", 0.5, 0.6667, 0.0679], ["C", 0.5, 0.1667, 0.0679], ["C", 0.6667, 0.5, 0.0679], ["C", 0.8333, 0.8333, 0.0679], ["C", 0.6667, 1.0, 0.0679], ["C", 0.8333, 0.3333, 0.0679], ["C", 0.0, 0.6667, 0.0679], ["C", 0.0, 0.1667, 0.0679], ["Si", 0.1667, 0.5, 0.1088], ["Si", 0.3333, 0.8333, 0.1088], ["Si", 0.1667, 1.0, 0.1088], ["Si", 0.3333, 0.3333, 0.1088], ["Si", 0.5, 0.6667, 0.1088], ["Si", 0.5, 0.1667, 0.1088], ["Si", 0.6667, 0.5, 0.1088], ["Si", 0.8333, 0.8333, 0.1088], ["Si", 0.6667, 1.0, 0.1088], ["Si", 0.8333, 0.3333, 0.1088], ["Si", 0.0, 0.6667, 0.1088], ["Si", 0.0, 0.1667, 0.1088], ["C", 0.1667, 0.6667, 0.1224], ["C", 0.3333, 0.0, 0.1224], ["C", 0.1667, 0.1667, 0.1224], ["C", 0.3333, 0.5, 0.1224], ["C", 0.5, 0.8333, 0.1224], ["C", 0.5, 0.3333, 0.1224], ["C", 0.6667, 0.6667, 0.1224], ["C", 0.8333, 0.0, 0.1224], ["C", 0.6667, 0.1667, 0.1224], ["C", 0.8333, 0.5, 0.1224], ["C", 0.0, 0.8333, 0.1224], ["C", 0.0, 0.3333, 0.1224], ["Si", 0.1667, 0.6667, 0.1632], ["Si", 0.3333, 0.0, 0.1632], ["Si", 0.1667, 0.1667, 0.1632], ["Si", 0.3333, 0.5, 0.1632], ["Si", 0.5, 0.8333, 0.1632], ["Si", 0.5, 0.3333, 0.1632], ["Si", 0.6667, 0.6667, 0.1632], ["Si", 0.8333, 0.0, 0.1632], ["Si", 0.6667, 0.1667, 0.1632], ["Si", 0.8333, 0.5, 0.1632], ["Si", 0.0, 0.8333, 0.1632], ["Si", 0.0, 0.3333, 0.1632], ["C", 1.0, 0.5, 0.1767], ["C", 0.1667, 0.8333, 0.1767], ["C", 0.0, 0.0, 0.1767], ["C", 0.1667, 0.3333, 0.1767], ["C", 0.3333, 0.6667, 0.1767], ["C", 0.3333, 0.1667, 0.1767], ["C", 0.5, 0.5, 0.1767], ["C", 0.6667, 0.8333, 0.1767], ["C", 0.5, 1.0, 0.1767], ["C", 0.6667, 0.3333, 0.1767], ["C", 0.8333, 0.6667, 0.1767], ["C", 0.8333, 0.1667, 0.1767], ["Si", 1.0, 0.5, 0.2176], ["Si", 0.1667, 0.8333, 0.2176], ["Si", 0.0, 0.0, 0.2176], ["Si", 0.1667, 0.3333, 0.2176], ["Si", 0.3333, 0.6667, 0.2176], ["Si", 0.3333, 0.1667, 0.2176], ["Si", 0.5, 0.5, 0.2176], ["Si", 0.6667, 0.8333, 0.2176], ["Si", 0.5, 1.0, 0.2176], ["Si", 0.6667, 0.3333, 0.2176], ["Si", 0.8333, 0.6667, 0.2176], ["Si", 0.8333, 0.1667, 0.2176], ["C", 0.1667, 0.6667, 0.2313], ["C", 0.3333, 0.0, 0.2313], ["C", 0.1667, 0.1667, 0.2313], ["C", 0.3333, 0.5, 0.2313], ["C", 0.5, 0.8333, 0.2313], ["C", 0.5, 0.3333, 0.2313], ["C", 0.6667, 0.6667, 0.2313], ["C", 0.8333, 0.0, 0.2313], ["C", 0.6667, 0.1667, 0.2313], ["C", 0.8333, 0.5, 0.2313], ["C", 0.0, 0.8333, 0.2313], ["C", 0.0, 0.3333, 0.2313], ["H", 0.1667, 0.6667, 0.2544], ["H", 0.3333, 0.0, 0.2544], ["H", 0.1667, 0.1667, 0.2544], ["H", 0.3333, 0.5, 0.2544], ["H", 0.5, 0.8333, 0.2544], ["H", 0.5, 0.3333, 0.2544], ["H", 0.6667, 0.6667, 0.2544], ["H", 0.8333, 0.0, 0.2544], ["H", 0.6667, 0.1667, 0.2544], ["H", 0.8333, 0.5, 0.2544], ["H", 0.0, 0.8333, 0.2544], ["H", 0.0, 0.3333, 0.2544], ["Ga", 0.4975, 0.1712, 0.9457], ["Ga", 0.3085, 0.3687, 0.9421], ["O", 0.7703, 0.1729, 0.7798], ["O", 0.2287, 0.1994, 0.8296], ["O", 0.1888, 0.2286, 0.9151], ["O", 0.5597, 0.6174, 0.7342], ["O", 0.5941, 0.1345, 0.7382], ["O", 0.8572, 0.8733, 0.6779], ["O", 0.8615, 0.3841, 0.8181], ["O", 0.2905, 0.3511, 0.7496], ["Ga", 0.2971, 0.0553, 0.8179], ["Ga", 0.8462, 0.7869, 0.8898], ["O", 0.0621, 0.2626, 0.7957], ["Ga", 0.6709, 0.9712, 0.9425], ["O", 0.3912, 0.0712, 0.8524], ["O", 0.7681, 0.9903, 0.7288], ["Ga", 0.1332, 0.6735, 0.8857], ["O", 0.3232, 0.6668, 0.9647], ["O", 0.878, 0.6469, 0.8055], ["O", 0.6021, 0.3682, 0.8483], ["O", 0.0573, 0.1886, 0.7058], ["Ga", 0.8426, 0.7819, 0.8312], ["O", 0.1917, 0.5686, 0.9102], ["O", 0.6453, 0.3851, 0.7818], ["O", 0.4181, 0.5125, 0.9157], ["O", 0.3557, 0.3565, 0.6843], ["O", 0.9444, 0.1972, 0.8545], ["Ga", 0.6763, 0.1804, 0.651], ["O", 0.7799, 0.8779, 0.8638], ["O", 0.661, 0.833, 0.628], ["O", 0.9825, 0.4905, 0.6271], ["Ga", 0.4628, 0.6286, 0.8266], ["O", 0.2611, 0.5803, 0.7315], ["O", 0.0809, 0.5591, 0.7845], ["O", 0.2628, 0.8519, 0.7546], ["O", 0.851, 0.6766, 0.9647], ["O", 0.462, 0.7705, 0.7693], ["Ga", 0.0459, 0.649, 0.8175], ["O", 0.1573, 0.3251, 0.6281], ["O", 0.1777, 0.8546, 0.6272], ["Sr", 0.4954, 0.8404, 0.7186], ["Ga", 0.7879, 0.0448, 0.8764], ["O", 0.3304, 0.7974, 0.881], ["O", 0.6052, 0.3952, 0.7157], ["O", 0.1444, 0.4678, 0.6753], ["O", 0.3033, 0.7951, 0.6799], ["Ga", 0.0095, 0.8211, 0.9443], ["O", 0.3675, 0.4963, 0.796], ["O", 0.245, 0.1039, 0.7821], ["Ga", 0.5861, 0.6583, 0.9361], ["O", 0.4979, 0.6757, 0.6798], ["O", 0.7195, 0.6438, 0.9131], ["O", 0.3332, 0.1691, 0.6293], ["Ga", 0.6778, 0.7432, 0.6591], ["O", 0.0235, 0.6456, 0.7237], ["Sr", 0.7863, 0.5961, 0.7471], ["Sr", 0.6957, 0.9215, 0.7943], ["O", 0.4957, 0.4994, 0.9649], ["Ga", 0.247, 0.2476, 0.7161], ["Ga", 0.9281, 0.3689, 0.8539], ["Ga", 0.5346, 0.5125, 0.7], ["O", 0.0093, 0.994, 0.9645], ["O", 0.6291, 0.0615, 0.8653], ["Ga", 0.1606, 0.6402, 0.9452], ["O", 0.8316, 0.0592, 0.9149], ["O", 0.6861, 0.3478, 0.6307], ["O", 0.3448, 0.1802, 0.9633], ["Ga", 0.328, 0.3279, 0.6448], ["Sr", 0.8019, 0.471, 0.9272], ["O", 0.9953, 0.9208, 0.9127], ["Ga", 0.3926, 0.5631, 0.7566], ["Ga", 0.001, 0.349, 0.6463], ["O", 0.8085, 0.1322, 0.9648], ["O", 0.9245, 0.956, 0.8117], ["Sr", 0.3727, 0.3264, 0.8759], ["O", 0.4772, 0.4862, 0.6273], ["O", 0.8292, 0.1801, 0.6279], ["Ga", 0.028, 0.3555, 0.705], ["Ga", 0.3666, 0.8488, 0.7904], ["O", 0.0427, 0.6934, 0.9177], ["O", 0.513, 0.0111, 0.9612], ["Ga", 0.3345, 0.9722, 0.6541], ["Ga", 0.956, 0.3523, 0.7866], ["Ga", 0.4395, 0.9258, 0.8538], ["O", 0.3208, 0.6586, 0.6271], ["O", 0.9259, 0.7325, 0.8604], ["Ga", 0.2518, 0.2902, 0.7887], ["O", 0.5539, 0.8035, 0.9166], ["O", 0.0075, 0.9145, 0.7368], ["Ga", 0.1929, 0.9821, 0.7501], ["O", 0.6495, 0.6582, 0.8178], ["O", 0.8608, 0.2849, 0.6777], ["Ga", 0.0056, 0.8606, 0.6515], ["O", 0.3173, 0.1226, 0.7228], ["O", 0.9981, 0.5024, 0.9645], ["O", 0.8101, 0.3384, 0.8838], ["O", 0.8336, 0.6843, 0.6252], ["Ga", 0.0306, 0.1367, 0.827], ["O", 0.3925, 0.5632, 0.8616], ["O", 0.6742, 0.5744, 0.6711], ["O", 0.0067, 0.9961, 0.6274], ["Ga", 0.153, 0.6464, 0.7489], ["Ga", 0.0147, 0.0925, 0.9294], ["Ga", 0.7067, 0.4747, 0.8176], ["Ga", 0.1176, 0.7558, 0.6924], ["Ga", 0.6141, 0.2323, 0.8726], ["O", 0.6704, 0.8206, 0.9648], ["Ga", 0.9243, 0.9839, 0.7112], ["O", 0.6537, 0.3203, 0.9653], ["O", 0.4651, 0.0509, 0.7972], ["O", 0.1606, 0.332, 0.9658], ["Ga", 0.3857, 0.6552, 0.896], ["Ga", 0.7818, 0.1596, 0.7391], ["O", 0.1705, 0.9443, 0.6777], ["Ga", 0.6066, 0.2018, 0.778], ["O", 0.9428, 0.3413, 0.7401], ["O", 0.5183, 0.1126, 0.6776], ["O", 0.5281, 0.2325, 0.9081], ["O", 0.4655, 0.8151, 0.8243], ["Ga", 0.3188, 0.6382, 0.6652], ["O", 0.5041, 0.0214, 0.6285], ["O", 0.9661, 0.6742, 0.6678], ["O", 0.1639, 0.8218, 0.9646], ["Ga", 0.5111, 0.2035, 0.7114], ["O", 0.2115, 0.8369, 0.8144], ["O", 0.0724, 0.5678, 0.8517], ["Ga", 0.8023, 0.5343, 0.6502]]}, "definitions": "The barrier for holes is the channel's valence edge less the insulator's, and that for electrons is the insulator's conduction edge less the channel's. By our own rule, the glass's valence edge passes over one filled level for every 20 anions, which in oxides usually puts it 0.2 to 0.7 eV under the highest, and with nitrogen can put it further. Its conduction edge passes over up to as many empty levels that are spread over fewer than ten atoms.", "run_times": ["r²SCAN and HSE06 on the channel's crystal (8 atoms): 8 s on 16 vCPUs (Intel Xeon).", "melt, quench and vibrations of the glass with PET-MAD, 6 runs (120 atoms): 3,302 to 3,759 s each on 4 vCPUs (AMD EPYC).", "r²SCAN relaxation of the glass in the DFT code, 6 runs (120 atoms): 122 to 417 s each on 16 vCPUs (AMD EPYC, Intel Xeon).", "levels of the glass in the DFT code, once with HSE06 and twice with dielectric-dependent PBE0, 6 runs (120 atoms): 398 to 7,417 s each on 16 vCPUs (AMD EPYC, Intel Xeon).", "melt and quench of the insulator on the channel with PET-MAD, 10 runs (295 atoms): 1,034 to 2,156 s each on 16 vCPUs (AMD EPYC, Intel Xeon).", "r²SCAN relaxation of the stack in the DFT code, 10 runs (391 atoms): 227 to 566 s each on 16 vCPUs (AMD EPYC, Intel Xeon)."]}